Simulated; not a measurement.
{"formula": "NaBiGeCl6", "space_group": "P4_2nm", "property": "Bader charges", "method": {"name": "r²SCAN+rVV10, with Bader's analysis of the density", "program": "our DFT code", "known_error": "In our tests on over 100 crystals, our DFT code's and VASP's mean charges of an element differed by 0.01 e in the median, and by about 0.3 e at most, in perchlorates, where our DFT code's match a calculation with all the electrons."}, "notes": ["A Bader charge is not an oxidation state: in a salt it's usually smaller, and in an alloy it also counts how the atoms share the space.", "Our own script averages the atoms' charges, and gives any maximum of the density on a bond between two like atoms of a non-metal or metalloid to those atoms.", "The values leave out spin–orbit coupling.", "The remaining notes are on the crystal's structure and ground state.", "Without spin–orbit coupling, the gap in r²SCAN+rVV10 of a compound of Pb, Bi or Po can be far wider than the real one, as it is in PbTe and Bi₂Te₃.", "With spin–orbit coupling a gap in r²SCAN+rVV10 is usually too narrow, so it needn't be nearer the real one than the gap without."], "structure": {"cell": {"a": 6.37, "c": 12.179}, "sites": [["Na", "2a", 0, 0, 0], ["Bi", "2a", 0, 0, 0.3328], ["Ge", "2a", 0, 0, 0.6663], ["Cl", "4c", 0.1956, 0.1956, 0.5045], ["Cl", "4c", 0.1991, 0.1991, 0.829], ["Cl", "4c", 0.2045, 0.2045, 0.1694]], "relaxed_in": "r²SCAN+rVV10", "starting_structure": "a calculated one from the Alexandria database"}, "values": {"mean_charges_e": {"Na": 0.88, "Bi": 1.78, "Ge": 1.22, "Cl": -0.65}, "mean_basin_volumes_Å3": {"Na": 9.0, "Bi": 20.5, "Ge": 16.4, "Cl": 33.5}}, "ground_state": {"method": "r²SCAN+rVV10", "program": "our DFT code", "energy_above_hull_meV_per_atom": 39, "magnetic_order": "none"}, "run_times": {"this_property": ["Our DFT code, r²SCAN+rVV10 single point with Bader charges (18 atoms, 72 k-points): 60 s on 4 vCPUs (Intel Xeon)."]}}